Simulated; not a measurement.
{"formula": "Y2Ni3Si", "space_group": "P6_3/mmc", "property": "relaxed structure and formation energy", "method": {"name": "r²SCAN", "program": "dft", "known_error": "On alloys and other crystals with few anions or none in our tests, it missed measured formation enthalpies by 0.05 eV per atom and volumes by 1.5% on average. Its competing phases and elements may have used any of our builds. Put on one zero, their energies agreed within 0.13 meV per atom in nine of ten, but about one magnetic run in fifty ended in another state."}, "notes": ["A learned potential took the relaxation's first steps, and DFT finished it. No distortion of lower symmetry was looked for, except any that an order of spins or orbitals brings, so the crystal may be unstable against one.", "The hull is built from a list of measured and predicted phases of these elements, in the same method. Most of those were relaxed by a learned potential and then loosely by DFT, which in a few left the potential's cell as it was.", "In our tests the cohesive energies of 22 transition metals missed by 0.4 eV per atom on average, and a compound carries its elements' errors in proportion.", "The states at the Fermi level are averaged over about 0.1 eV.", "The formation energy is relative to hcp Y (ferromagnetic in r²SCAN, unlike the real metal; the moments lower that metal by about 40 meV per Y atom), ferromagnetic fcc Ni and diamond Si.", "Our list of phases has no other structure of this formula, so none was compared."], "structure": {"cell": {"a": 5.197, "c": 7.941}, "sites": [["Y", "4f", "1/3", "2/3", 0.0576], ["Ni", "6h", 0.8363, 0.6726, 0.25], ["Si", "2a", 0, 0, 0]], "relaxed_in": "r²SCAN", "before_relaxation": {"source": "a calculated one from the Alexandria database", "space_group": "P6_3/mmc", "cell": {"a": 5.235, "c": 8.016}, "sites": [["Y", "4f", "1/3", "2/3", 0.0575], ["Ni", "6h", 0.8352, 0.6704, 0.25], ["Si", "2a", 0, 0, 0]]}}, "values": {"formation_energy_eV_per_atom": -0.584, "energy_above_hull_meV_per_atom": 26, "cohesive_energy_eV_per_atom": 5.06, "band_gap_eV": 0.0, "states_at_fermi_level_per_eV_per_atom": 0.52, "unenhanced_sommerfeld_coefficient_mJ_per_K2_per_mol_of_atoms": 1.24, "density_g_per_cm3": 6.83, "volume_Å3_per_atom": 15.48, "magnetic_order": "none", "dimensions_of_bonding": 3, "is_polar": false, "nearest_neighbours_Å": {"Ni–Si": 2.47, "Y–Ni": 2.88}, "neighbours": {"Y": "9 Ni (3 at 2.88 and 6 at 3.01 Å), 3 Si at 3.04 Å and 4 Y (1 at 3.06 and 3 at 3.14 Å)", "Ni": "2 Si at 2.47 Å, 4 Ni (2 at 2.55 and 2 at 2.65 Å) and 6 Y (2 at 2.88 and 4 at 3.01 Å)", "Si": "6 Ni at 2.47 Å and 6 Y at 3.04 Å [icosahedron]"}, "shortest_distances_of_other_pairs_Å": {"Si–Si": 3.97}, "lowest_mixture_of_other_formulas": [{"formula": "Y3Ni6Si2", "space_group": "Im-3m", "share_of_atoms": 0.611, "formation_energy_eV_per_atom": -0.635, "structure_is_from": "the Materials Project"}, {"formula": "YNi", "space_group": "Pnma", "share_of_atoms": 0.222, "formation_energy_eV_per_atom": -0.374, "structure_is_from": "the Materials Project"}, {"formula": "YNiSi", "space_group": "I4_1md", "share_of_atoms": 0.167, "formation_energy_eV_per_atom": -0.839, "structure_is_by_analogy": true}], "energy_above_that_mixture_meV_per_atom": 26}, "notes_on_the_results": {"notes": ["The relaxed crystal is itself among the listed phases, one from Alexandria.", "No lower state came from starting with parallel or opposed spins."]}, "run_times": {"relaxation_and_ground_state": ["The learned potential PET-OMat, first guess at the structure, which DFT may not use (12 atoms): 8 s on 4 vCPUs (Intel Xeon).", "r²SCAN single point, 8 runs (12 atoms): from 8 s (245 k-points, light settings) to 20 s (700 k-points) on 4 vCPUs, summing to 1.8 min.", "r²SCAN single point, 4 runs (spin-polarised, light settings): from 11 s (12 atoms, 245 k-points) to 25 s (24 atoms, 120 k-points) on 16 vCPUs (AMD EPYC), summing to 74 s.", "r²SCAN relaxation, 2 runs (12 atoms): 9 s (245 k-points, 6 steps) and 10 s (700 k-points, 4 steps) on 16 vCPUs (AMD EPYC).", "r²SCAN single point with band energies (12 atoms, 320 k-points, bands at 129 k-points): 11 s on 16 vCPUs (AMD EPYC).", "Together these used 36 vCPU-minutes."]}}